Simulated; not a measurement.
{"material": "amorphous SiO₂/largely crystalline HfO₂ with an oxide layer of 75% W and 25% Lu", "family": "dipole layers between amorphous silica and largely crystalline hafnia", "design": {"dopant": "Lu", "codopant": "W", "share": 75}, "added_cations_1e14_per_cm2": {"Lu": 1.81, "W": 5.44}, "method": "Learned potentials made this structure. NEP89 quenched the two films, and PET-MAD relaxed them, and then, with every mass set to 25 u, melted the middle of the stack at 5000 K, held it at 3200 K for 4.5 ps, cooled it to 1400 K in 9 ps and then to 100 K, and relaxed it. r²SCAN at 500 eV (PAW, Γ point, dipole correction) then relaxed it for up to 12 steps, towards 0.12 eV/Å. Atoms tagged 0 stayed where the potentials put them, and those tagged 2 moved as one body. The undoped stacks' and crystalline oxides' values were calculated beforehand in the DFT code, with the same PAW files. A threshold shift is the vacuum step of a blank, which is the same stack with a layer of HfO₂, less this stack's.", "check_against_measurements": "This method missed its check: for six elements, differences between mean shifts were 0.32 V off, where 0.25 was allowed and predicting no change gives 0.44. That supports a large change's direction, and not its size. The other quantities are unchecked. No measured shift was compared for Lu. No measured shift was compared for W.", "limits": "There is no silicon channel, gate metal or fixed charge, and the layer was put at the interface by hand. The potentials have no explicit long-range electrostatics. PET-MAD's energies favour large dipoles more than r²SCAN's do, so it probably exaggerates differences between layers. The slab's free faces can set its gap. The melt's height is fixed by an assumed volume for each oxide, which the added thickness mostly repeats.", "note": "This is one small glass. Its step scatters from glass to glass by 0.6 to 1.2 V, depending on the layer, so only the mean of many is a prediction. A state's shares are as the DFT code divides it among the atoms, and another division would give other shares.", "zero_of_the_shifts": "The blank only adds HfO₂ to HfO₂, which should shift nothing, yet its vacuum step lies 0.26 ± 0.05 V from that of the stack with no layer, for an unknown cause. So the zero of these shifts is unsure by about that much, and those from the blank were mostly more negative than the measured ones. This layer's mean shift is negative from the blank and positive from the stack with no layer, so the calculation doesn't show which way it moves a threshold.", "threshold_shift_of_all_cells_V": {"mean": -0.038, "standard_error": 0.074, "cells": 126, "mean_from_the_stack_with_no_layer": 0.243}, "r2SCAN": {"vacuum_step_hafnia_less_silica_eV": -0.828, "slab_gap_eV": 2.527, "highest_filled_state_shares": {"O": 0.95, "Si": 0.0, "Hf": 0.05, "W": 0.0, "Lu": 0.0}, "lowest_empty_state_shares": {"O": 0.39, "Si": 0.0, "Hf": 0.02, "W": 0.59, "Lu": 0.01}, "threshold_shift_V": -1.096, "largest_force_left_eV_per_angstrom": 0.111, "dopants": {"Lu": {"effective_coordination_number": 4.95, "oxygen_bond_angstrom": 2.186, "share_of_its_oxygens_on_Si": 0.36, "share_of_its_oxygens_on_Hf": 0.0}, "W": {"effective_coordination_number": 4.28, "oxygen_bond_angstrom": 1.823, "share_of_its_oxygens_on_Si": 0.12, "share_of_its_oxygens_on_Hf": 0.5}}, "Si_O_Si_bridges": 44, "oxygens_on_one_Si": 8, "O_O_bonds": 0}, "structure_from_the_learned_potentials": {"cell_angstrom": [10.5, 10.5, 30.0], "elements": "O O O O O Si O Si O O O O Si O Si O Si O Si O O O O Si O Si Si Si O Si O O O Si O Si Si O Si Si O O Si O O Si O Si O O O O O O O Si Si O O O O Si O O O O O O Si O O Si O O O O Hf O Hf Hf Hf Hf O O O O O O O Hf O O O O O O Hf O Hf Hf O O O O O O Hf O O O O Hf O Hf O O O Hf O Hf O O O O Hf O O O O O Hf Hf Hf O O Hf Hf O O Hf O Hf Hf Hf O W O O O O O O O O O O W O O W O W W O W O Lu O Lu O O O O", "tags": "11101000101010011001111111101001000111111101001000110011101000000100001011211122222121222121112122121111212211212121222222112212221211111211211211111111111111111111111111111", "positions_angstrom": [[4.291, 1.892, 10.146], [2.645, 7.819, 9.902], [6.237, 6.04, 11.428], [7.817, 4.798, 7.871], [10.428, 3.809, 12.027], [1.522, 1.25, 6.12], [5.402, 3.393, 7.614], [4.64, 0.647, 6.251], [5.937, 0.539, 12.52], [2.52, 8.545, 5.3], [3.914, 4.426, 9.681], [1.077, 5.396, 6.601], [4.47, 0.507, 9.321], [9.558, 6.74, 7.832], [8.636, 4.002, 6.715], [9.546, 0.922, 9.165], [2.528, 7.464, 11.496], [3.071, 0.876, 6.006], [10.462, 2.067, 8.473], [2.95, 8.632, 12.583], [0.948, 7.198, 11.781], [7.575, 6.94, 9.438], [7.001, 5.431, 15.897], [8.963, 4.263, 11.477], [0.165, 1.237, 11.523], [10.114, 8.153, 11.931], [6.579, 10.139, 11.358], [1.106, 8.886, 6.017], [9.622, 6.564, 15.033], [4.436, 5.568, 5.619], [0.708, 10.421, 5.557], [0.647, 2.962, 9.628], [4.964, 9.688, 5.618], [10.241, 6.297, 6.413], [1.336, 2.779, 5.514], [3.206, 8.736, 14.188], [4.962, 5.512, 12.275], [8.088, 0.243, 11.202], [3.783, 3.256, 10.811], [9.617, 0.292, 10.669], [3.547, 6.214, 11.848], [9.261, 5.11, 10.108], [2.011, 4.146, 6.147], [10.186, 9.274, 10.723], [1.316, 8.785, 7.644], [4.153, 4.334, 8.099], [2.37, 2.982, 11.538], [5.995, 3.208, 6.09], [0.04, 7.7, 5.635], [4.352, 5.691, 7.24], [8.799, 7.195, 11.704], [9.96, 8.875, 13.343], [7.597, 3.036, 5.984], [9.241, 5.176, 5.745], [3.053, 10.224, 9.213], [0.799, 2.713, 11.218], [7.315, 7.196, 11.017], [9.753, 3.099, 7.456], [6.634, 8.546, 11.56], [5.626, 4.54, 5.225], [3.855, 8.33, 7.539], [4.02, 8.399, 5.909], [4.667, 7.1, 5.173], [5.421, 1.825, 5.486], [1.115, 1.322, 7.665], [5.668, 10.23, 10.034], [2.792, 3.655, 7.5], [5.012, 0.698, 7.835], [2.661, 8.774, 8.561], [3.067, 4.83, 5.105], [4.846, 3.831, 11.953], [8.626, 5.834, 8.801], [6.059, 3.231, 17.381], [3.372, 8.034, 19.791], [2.217, 2.016, 24.894], [1.753, 0.642, 17.511], [4.071, 9.7, 20.763], [3.866, 5.445, 19.251], [7.467, 8.414, 24.467], [2.215, 5.828, 23.372], [0.466, 8.415, 24.47], [0.467, 3.163, 24.469], [7.467, 6.941, 23.079], [7.264, 0.626, 19.191], [0.466, 9.665, 22.885], [1.231, 4.668, 19.127], [0.467, 1.692, 23.079], [5.718, 7.269, 24.893], [0.467, 4.415, 22.886], [5.677, 1.881, 18.75], [9.214, 9.708, 24.84], [2.305, 2.944, 21.026], [0.78, 2.107, 14.705], [7.854, 3.308, 19.143], [9.215, 2.016, 24.893], [0.38, 2.182, 19.426], [3.967, 8.414, 24.47], [7.465, 1.691, 23.079], [5.368, 6.842, 19.328], [5.716, 5.827, 23.371], [5.357, 5.529, 13.822], [2.313, 0.224, 21.102], [5.67, 5.577, 21.205], [9.298, 5.525, 21.089], [2.216, 7.267, 24.895], [9.051, 0.351, 21.151], [5.715, 0.578, 23.368], [9.216, 7.267, 24.894], [5.772, 8.495, 20.359], [2.122, 5.625, 21.262], [3.964, 4.413, 22.888], [2.26, 1.47, 19.539], [7.466, 9.664, 22.883], [2.001, 6.63, 19.465], [3.964, 9.664, 22.886], [8.273, 4.922, 12.891], [2.214, 9.709, 24.843], [2.216, 0.578, 23.37], [0.467, 6.942, 23.08], [9.216, 0.579, 23.368], [5.716, 2.018, 24.894], [5.716, 4.459, 24.845], [5.289, 7.091, 17.384], [10.084, 0.261, 15.728], [7.466, 3.163, 24.47], [3.966, 1.691, 23.08], [3.486, 7.337, 14.901], [3.966, 6.94, 23.083], [7.464, 4.414, 22.886], [2.213, 4.458, 24.846], [7.551, 4.538, 20.757], [9.216, 5.828, 23.37], [7.369, 9.744, 20.771], [9.242, 5.388, 17.884], [9.131, 3.033, 21.178], [4.824, 6.122, 15.72], [3.967, 4.147, 20.807], [9.216, 4.457, 24.842], [5.703, 0.33, 21.334], [8.998, 1.709, 19.696], [5.717, 9.709, 24.842], [0.46, 3.973, 20.858], [7.874, 3.978, 17.2], [3.966, 3.163, 24.47], [8.784, 2.094, 17.009], [8.124, 5.907, 14.472], [7.368, 7.468, 14.21], [3.268, 1.313, 15.335], [4.11, 0.566, 19.259], [1.951, 9.546, 14.963], [7.938, 3.095, 11.173], [5.866, 2.163, 14.695], [3.406, 3.009, 18.657], [2.182, 6.189, 17.452], [5.357, 0.616, 16.966], [4.494, 9.684, 14.466], [2.5, 4.365, 17.567], [1.323, 3.421, 16.752], [8.476, 1.729, 13.898], [9.496, 2.094, 15.261], [7.245, 5.993, 19.184], [8.984, 7.053, 18.647], [1.688, 0.715, 15.736], [8.711, 8.029, 17.213], [5.58, 0.493, 15.234], [9.0, 3.903, 15.33], [8.951, 8.925, 15.128], [0.198, 7.419, 19.124], [6.675, 2.456, 12.697], [5.588, 3.071, 20.424], [8.344, 8.206, 19.938], [3.838, 4.528, 16.303], [7.158, 10.191, 15.173]]}, "structure_after_r2SCAN": {"cell_angstrom": [10.5, 10.5, 30.0], "elements": "O O O O O Si O Si O O O O Si O Si O Si O Si O O O O Si O Si Si Si O Si O O O Si O Si Si O Si Si O O Si O O Si O Si O O O O O O O Si Si O O O O Si O O O O O O Si O O Si O O O O Hf O Hf Hf Hf Hf O O O O O O O Hf O O O O O O Hf O Hf Hf O O O O O O Hf O O O O Hf O Hf O O O Hf O Hf O O O O Hf O O O O O Hf Hf Hf O O Hf Hf O O Hf O Hf Hf Hf O W O O O O O O O O O O W O O W O W W O W O Lu O Lu O O O O", "tags": "11101000101010011001111111101001000111111101001000110011101000000100001011211122222121222121112122121111212211212121222222112212221211111211211211111111111111111111111111111", "positions_angstrom": [[4.318, 1.864, 10.147], [2.645, 7.778, 9.86], [6.246, 6.01, 11.35], [7.817, 4.798, 7.871], [10.442, 3.761, 12.009], [1.522, 1.25, 6.12], [5.402, 3.393, 7.614], [4.64, 0.647, 6.251], [5.994, 0.543, 12.489], [2.52, 8.545, 5.3], [3.903, 4.401, 9.676], [1.077, 5.396, 6.601], [4.495, 0.481, 9.322], [9.558, 6.74, 7.832], [8.636, 4.002, 6.715], [9.552, 0.914, 9.15], [2.539, 7.413, 11.447], [3.071, 0.876, 6.006], [10.462, 2.067, 8.473], [2.98, 8.589, 12.502], [0.962, 7.134, 11.737], [7.581, 6.949, 9.413], [7.013, 5.376, 15.793], [8.991, 4.217, 11.43], [0.209, 1.181, 11.485], [10.15, 8.121, 11.866], [6.614, 10.108, 11.341], [1.106, 8.886, 6.017], [9.672, 6.524, 14.949], [4.436, 5.568, 5.619], [0.708, 10.421, 5.557], [0.658, 2.954, 9.624], [4.964, 9.688, 5.618], [10.241, 6.297, 6.413], [1.336, 2.779, 5.514], [3.263, 8.671, 14.102], [4.984, 5.483, 12.211], [8.142, 0.142, 11.174], [3.791, 3.222, 10.794], [9.66, 0.238, 10.63], [3.561, 6.164, 11.796], [9.279, 5.105, 10.092], [2.011, 4.146, 6.147], [10.254, 9.227, 10.647], [1.316, 8.785, 7.644], [4.153, 4.334, 8.099], [2.389, 2.937, 11.533], [5.995, 3.208, 6.09], [0.04, 7.7, 5.635], [4.352, 5.691, 7.24], [8.808, 7.198, 11.659], [10.008, 8.86, 13.264], [7.597, 3.036, 5.984], [9.241, 5.176, 5.745], [3.072, 10.206, 9.234], [0.82, 2.668, 11.207], [7.315, 7.192, 10.992], [9.753, 3.099, 7.456], [6.607, 8.516, 11.562], [5.626, 4.54, 5.225], [3.855, 8.33, 7.539], [4.02, 8.399, 5.909], [4.667, 7.1, 5.173], [5.421, 1.825, 5.486], [1.115, 1.322, 7.665], [5.713, 10.218, 10.011], [2.792, 3.655, 7.5], [5.012, 0.698, 7.835], [2.661, 8.774, 8.561], [3.067, 4.83, 5.105], [4.87, 3.805, 11.907], [8.626, 5.834, 8.801], [5.992, 3.184, 17.241], [3.289, 7.986, 19.621], [2.109, 1.953, 24.73], [1.776, 0.606, 17.344], [3.975, 9.653, 20.602], [3.763, 5.407, 19.082], [7.359, 8.351, 24.303], [2.107, 5.764, 23.208], [0.358, 8.352, 24.305], [0.359, 3.1, 24.305], [7.359, 6.878, 22.915], [7.192, 0.569, 19.04], [0.358, 9.602, 22.72], [1.159, 4.609, 18.974], [0.359, 1.629, 22.915], [5.609, 7.206, 24.729], [0.359, 4.352, 22.722], [5.61, 1.815, 18.605], [9.106, 9.645, 24.676], [2.215, 2.889, 20.866], [0.84, 2.029, 14.516], [7.765, 3.232, 19.0], [9.107, 1.953, 24.729], [0.294, 2.11, 19.263], [3.859, 8.351, 24.306], [7.357, 1.628, 22.915], [5.274, 6.796, 19.208], [5.608, 5.764, 23.207], [5.42, 5.482, 13.742], [2.221, 0.174, 20.93], [5.553, 5.518, 21.041], [9.193, 5.476, 20.911], [2.108, 7.204, 24.731], [8.954, 0.288, 21.008], [5.607, 0.515, 23.204], [9.108, 7.204, 24.73], [5.67, 8.438, 20.244], [2.025, 5.568, 21.097], [3.856, 4.35, 22.724], [2.18, 1.428, 19.378], [7.358, 9.602, 22.719], [1.912, 6.591, 19.312], [3.856, 9.601, 22.722], [8.274, 4.886, 12.809], [2.106, 9.646, 24.679], [2.107, 0.516, 23.206], [0.358, 6.879, 22.916], [9.108, 0.516, 23.204], [5.608, 1.955, 24.73], [5.607, 4.396, 24.681], [5.272, 7.041, 17.265], [10.139, 0.246, 15.617], [7.358, 3.1, 24.305], [3.858, 1.628, 22.916], [3.535, 7.262, 14.791], [3.858, 6.877, 22.919], [7.356, 4.351, 22.722], [2.105, 4.395, 24.682], [7.455, 4.474, 20.599], [9.108, 5.765, 23.206], [7.267, 9.692, 20.621], [9.153, 5.317, 17.786], [9.048, 2.978, 21.033], [4.838, 6.033, 15.636], [3.865, 4.105, 20.64], [9.108, 4.394, 24.678], [5.602, 0.289, 21.164], [8.922, 1.643, 19.567], [5.609, 9.646, 24.678], [0.375, 3.91, 20.704], [7.824, 3.887, 17.07], [3.858, 3.1, 24.306], [8.756, 2.031, 16.838], [8.165, 5.881, 14.4], [7.41, 7.442, 14.146], [3.309, 1.248, 15.162], [4.03, 0.521, 19.093], [2.002, 9.457, 14.868], [7.986, 3.04, 11.095], [5.932, 2.136, 14.638], [3.298, 2.982, 18.491], [2.066, 6.152, 17.299], [5.378, 0.519, 16.823], [4.556, 9.613, 14.352], [2.388, 4.333, 17.406], [1.205, 3.395, 16.576], [8.547, 1.736, 13.785], [9.572, 2.113, 15.141], [7.155, 5.938, 19.068], [8.892, 6.981, 18.542], [1.73, 0.651, 15.572], [8.65, 7.964, 17.1], [5.646, 0.437, 15.098], [9.046, 3.902, 15.222], [9.018, 8.905, 15.071], [0.101, 7.364, 19.02], [6.709, 2.482, 12.651], [5.485, 3.024, 20.258], [8.226, 8.145, 19.806], [3.75, 4.49, 16.157], [7.225, 10.141, 15.044]]}, "run_times": ["melt and quench of 2 cells with the learned potential PET-MAD, 64 runs (173 atoms): 2,756 to 6,761 s each on 4 vCPUs (AMD EPYC, Intel Xeon).", "r²SCAN relaxation, 127 runs (173 atoms): 136 to 1,190 s each on 16 vCPUs (AMD EPYC, Intel Xeon).", "HSE06 single point, 4 runs (173 atoms): 491 to 932 s each on 16 vCPUs (AMD EPYC, Intel Xeon)."]}